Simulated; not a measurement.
{"formula": "ScZrFeNi", "space_group": "F-43m", "property": "magnetic ground state among collinear orders", "method": {"name": "r²SCAN", "program": "dft", "known_error": "On metals of V to Ni other than oxides and halides in our tests, it told rightly whether a magnet has a net moment or is an antiferromagnet in 82 of 96, made strong magnets' net moments 14% too large on average, and gave moments to 13 of 22 that have no magnetic order. Its competing phases and elements may have used any of our builds. Put on one zero, their energies agreed within 0.13 meV per atom in nine of ten, but about one magnetic run in fifty ended in another state."}, "notes": ["The moments are spins alone, and a site's is that within a sphere whose radius is about 0.4 of its atom's shortest bond.", "The polarisation is averaged over about 0.1 eV.", "Moments that are too large can reverse the polarisation's sign, as they do in iron.", "r²SCAN puts the magnetic metals Cr, Fe and Co too low in energy beside many of their compounds, so one that has been made can seem unstable, most of all where that element is among its competing phases.", "In our tests r²SCAN made most magnetic metals' net moments too large, a few by over half. A weak moment can be several times too large, and even a large one may not be real."], "caution": "Some of these results are doubtful; see the notes after them.", "values": {"magnetic_order": "ferromagnetic", "kind_of_order_is_decided_in_this_method": true, "net_moment_μB_per_formula_unit": 1.13, "magnetisation_T": 0.21, "site_moments_μB": {"Sc": -0.21, "Zr": -0.25, "Fe": 1.54, "Ni": 0.56}, "spin_polarisation_at_fermi_level_percent": 39, "list_of_orders": [{"order": "parallel spins", "energy_meV_per_magnetic_atom": 0}, {"order": "spins opposed in 1/3 of the Fe–Ni pairs at 3.18 Å (0.3 μB on Ni)", "energy_meV_per_magnetic_atom": 11.0}, {"order": "spins opposed in 1/6 of the Fe–Ni pairs at 3.18 Å", "energy_meV_per_magnetic_atom": 21}, {"order": "spins opposed in half of the Fe–Ni pairs at 3.18 Å (0.3 μB on Ni)", "energy_meV_per_magnetic_atom": 57}]}, "structure": {"cell": {"a": 6.353}, "sites": [["Sc", "4a", 0, 0, 0], ["Zr", "4b", 0.5, 0.5, 0.5], ["Fe", "4c", 0.25, 0.25, 0.25], ["Ni", "4d", 0.75, 0.75, 0.75]], "relaxed_in": "r²SCAN", "starting_structure": "a calculated one from the Alexandria database"}, "ground_state": {"method": "r²SCAN", "program": "dft", "energy_above_hull_meV_per_atom": 128}, "notes_on_the_results": {"notes": ["By their coarse meshes of k-points, the list's energies can be several meV off.", "The opposed moments on Zr are too small to count in the order's name, and over 0.5 μB they would make it ferrimagnetic.", "This is the lowest state found from 13 collinear starts. The list's distances and energies, per Fe or Ni atom, are from rougher runs with fewer k-points, on the structure relaxed from parallel spins. With the two compared states relaxed and with the full k-points, the best other state lies 18.6 meV per Fe or Ni atom higher. The list leaves out the state without moments, which lies at +100."]}}